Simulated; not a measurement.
{"material": "GaN with Sr on 12.5% of the cation sites and Sn on 12.5% of the cation sites, stress-free", "series": ["GaN with 6 X on cation sites and 6 Sn on cation sites, in a cell of 48 formula units, stress-free: the element X changes", "GaN with 6 Sr on cation sites and 6 X on cation sites, in a cell of 48 formula units, stress-free: the element X changes", "GaN with n Sr on cation sites and n Sn on cation sites, in a cell of 48 formula units, stress-free: the number n changes"], "method": "Plane-wave PAW DFT in our DFT code, with static nuclei, in a neutral periodic cell of 48 formula units, Ga36Sr6Sn6N48. Structures were searched with the learned potential PET-MAD, which also proposed the steps, and relaxed on r²SCAN+rVV10's forces at the k-point (¼, ¼, ¼). Values in r²SCAN, PBEsol and LDA are each relaxed again in that functional, on its own lattice, and HSE06's are single points on the r²SCAN+rVV10 structures. Energies, gaps and charges are taken on four k-points that include Γ, after a search for lower electronic states, which also tries spin in the main method, and in the others if the gap is narrow. A gap is between the last filled and the first empty level there, a defect's included. The smooth cutoff is centred at 570 eV, or 510 eV in HSE06. The cell's size and c/a are free, and it keeps its hexagonal or cubic shape. The cations are in one fixed quasi-random arrangement. Coordinations are Hoppe's effective ones, with their weighted bond lengths. The layered structure is the wurtzite's own cell, relaxed with each column's mean buckling held at zero, so it needn't be a minimum. Rock salt and zinc blende have a quasi-random arrangement of their own. Two cells' levels are lined up by the mean electrostatic potential at their N atoms. There is no vibrational, surface or interface energy.", "known_errors": ["The checks against measurements give mean differences, for r²SCAN+rVV10 unless another method is named. Our marks were set beforehand. A value's is in brackets, and changes between compositions or stresses have to be within 50% of their size, with 80% going the right way.", "The lattice constant a, against AlScN and GaScN films: 0.8% off on 13 values (mark 1%); the changes are 31% off; 9 of 9 go the right way. This met our marks.", "The ratio c/a, against AlScN, AlBN, GaScN and ZnMgO films: 0.9% off on 20 values (mark 1.5%); the changes are 33% off; 12 of 12 go the right way. This met our marks.", "The HSE06 gap, against AlScN, AlBN, AlYN and ZnMgO films: 12% off on 13 values (mark 10%); the changes are 39% off; 7 of 8 go the right way. This missed our marks.", "The dopant's share past which rock salt is lower than wurtzite, against where it first appears in films: 33% off on 4 values (mark 25%). This missed our marks. It's 49% against 35 to 40% in AlScN, 37% against 58% in ZnMgO, and 19% against 30% in AlCrN.", "Other dopants weren't checked, nor the effects of vacancies or strain.", "VASP's r²SCAN+rVV10 differs by 1% on 7 energies (of 339 meV per formula unit on average).", "In undoped crystals, on 33 energies (of 350 meV per formula unit on average), the differences from the RPA are 3% for r²SCAN+rVV10, 5% for r²SCAN, 9% for PBEsol, 6% for LDA and 4% for HSE06.", "A doped cell's stress-free phases are searched twice, the second time harder. So a lower form may remain.", "Another quasi-random arrangement of the dopants changed 36 energies between phases by 5% on average, and 27 meV per formula unit at most."], "energy_over_the_wurtzite_phase_meV_per_formula_unit": {"layered hexagonal (held flat)": {"r²SCAN+rVV10": 382.1, "r²SCAN": 388.5, "PBEsol": 357.5, "LDA": 369.6, "HSE06": 390.5, "methods_agree_on_the_sign": "yes"}, "zinc blende": {"r²SCAN+rVV10": 19.8, "r²SCAN": 20.5, "PBEsol": 17.6, "LDA": 16.8, "HSE06": 23.6, "methods_agree_on_the_sign": "yes"}}, "lowest_of_these": {"r²SCAN+rVV10": "wurtzite", "r²SCAN": "wurtzite", "PBEsol": "wurtzite", "LDA": "wurtzite", "HSE06": "wurtzite"}, "changes": {"from": "GaN, stress-free", "the layered hexagonal (held flat) phase's energy over the wurtzite phase's, in meV per formula unit": {"r²SCAN+rVV10": -108.1, "r²SCAN": -106.9, "PBEsol": -110.6, "LDA": -117.4, "HSE06": -99.2, "methods_agree_on_the_sign": "yes"}, "the zinc blende phase's energy over the wurtzite phase's, in meV per formula unit": {"r²SCAN+rVV10": 6.1, "r²SCAN": 6.5, "PBEsol": 6.0, "LDA": 6.0, "HSE06": 4.7, "methods_agree_on_the_sign": "yes"}, "the wurtzite phase's gap, in eV": {"r²SCAN+rVV10": -1.88, "r²SCAN": -1.85, "PBEsol": -1.69, "LDA": -1.82, "HSE06": -1.98, "methods_agree_on_the_sign": "yes"}, "the wurtzite phase's last filled and first empty levels, in eV": {"HSE06": [0.81, -1.17]}}, "phases": {"wurtzite": {"search": "PET-MAD relaxed 51 starts, of which 51 kept this phase, and r²SCAN+rVV10 refined 2.", "r²SCAN+rVV10": {"a_A": 3.319, "c_A": 5.347, "c_over_a": 1.611, "mean_u": 0.38, "least_and_most_buckling_of_a_column_A": [0.26, 0.82], "volume_per_cation_site_A3": 25.5, "by_element": {"Ga": {"coordination": 3.9, "bond_A": 1.96, "bader_charge_e": 1.64}, "Sn": {"coordination": 4.0, "bond_A": 2.077, "bader_charge_e": 2.0}, "Sr": {"coordination": 4.1, "bond_A": 2.399, "bader_charge_e": 1.44}, "N": {"coordination": 3.6, "bond_A": 1.979, "bader_charge_e": -1.66}}}, "r²SCAN": {"a_A": 3.328, "c_A": 5.361}, "PBEsol": {"a_A": 3.323, "c_A": 5.354}, "LDA": {"a_A": 3.291, "c_A": 5.305}, "gap_eV": {"r²SCAN+rVV10": 0.49, "r²SCAN": 0.51, "PBEsol": 0.2, "LDA": 0.31, "HSE06": 1.28}}, "layered hexagonal (held flat)": {"r²SCAN+rVV10": {"a_A": 3.465, "c_A": 4.808, "c_over_a": 1.387, "mean_u": 0.5, "least_and_most_buckling_of_a_column_A": [0.0, 0.0], "volume_per_cation_site_A3": 25.0, "by_element": {"Ga": {"coordination": 3.6, "bond_A": 1.964, "bader_charge_e": 1.65}, "Sn": {"coordination": 4.6, "bond_A": 2.119, "bader_charge_e": 2.09}, "Sr": {"coordination": 4.6, "bond_A": 2.401, "bader_charge_e": 1.43}, "N": {"coordination": 3.3, "bond_A": 1.991, "bader_charge_e": -1.68}}}, "r²SCAN": {"a_A": 3.464, "c_A": 4.872}, "PBEsol": {"a_A": 3.473, "c_A": 4.804}, "LDA": {"a_A": 3.443, "c_A": 4.744}, "gap_eV": {"r²SCAN+rVV10": 0.66, "r²SCAN": 0.7, "PBEsol": 0.22, "LDA": 0.37, "HSE06": 1.5}, "last_filled_and_first_empty_levels'_shifts_from_the_wurtzite_phase_eV": {"HSE06": [-0.2, 0.01]}}, "rock salt": {"search": "PET-MAD relaxed 27 starts, of which 0 kept this phase, and r²SCAN+rVV10 refined 2.", "not_found": "In r²SCAN+rVV10 it distorted past our own limit of 0.40 Å rms. It ended 1.00 Å rms from that lattice's sites. That end lies at +443.7 meV per formula unit from the wurtzite phase."}, "zinc blende": {"search": "PET-MAD relaxed 51 starts, of which 51 kept this phase, and r²SCAN+rVV10 refined 2.", "r²SCAN+rVV10": {"a_A": 4.67, "volume_per_cation_site_A3": 25.46, "by_element": {"Ga": {"coordination": 3.9, "bond_A": 1.963, "bader_charge_e": 1.62}, "Sn": {"coordination": 4.0, "bond_A": 2.065, "bader_charge_e": 1.97}, "Sr": {"coordination": 4.0, "bond_A": 2.388, "bader_charge_e": 1.44}, "N": {"coordination": 3.6, "bond_A": 1.981, "bader_charge_e": -1.64}}}, "r²SCAN": {"a_A": 4.682}, "PBEsol": {"a_A": 4.676}, "LDA": {"a_A": 4.632}, "gap_eV": {"r²SCAN+rVV10": 0.66, "r²SCAN": 0.67, "PBEsol": 0.3, "LDA": 0.43, "HSE06": 1.52}, "last_filled_and_first_empty_levels'_shifts_from_the_wurtzite_phase_eV": {"HSE06": [-0.26, -0.03]}}}, "r²SCAN+rVV10_structure_of_the_wurtzite_phase": {"cell_A": [[9.957, 0.0, 0.0], [0.0, 11.497, 0.0], [0.0, 0.0, 10.694]], "fractional_positions": {"Ga": "0.9956 0.9984 0.9954; 0.1584 0.2566 0.0036; 0.9992 0.1626 0.2485; 0.1599 0.4113 0.2526; 0.9957 0.0003 0.5012; 0.1514 0.2602 0.4972; 0.9902 0.1702 0.7448; 0.1528 0.4180 0.7456; 0.9985 0.4973 0.9949; 0.9959 0.6683 0.2582; 0.1581 0.9248 0.2612; 0.9928 0.5027 0.5073; 0.1492 0.7532 0.5006; 0.9909 0.6647 0.7421; 0.1542 0.9085 0.7432; 0.3263 0.1750 0.2584; 0.5020 0.4130 0.2583; 0.5063 0.2507 0.4923; 0.3239 0.4923 0.0152; 0.5135 0.7372 0.0012; 0.5108 0.9248 0.2641; 0.5167 0.7488 0.5000; 0.5131 0.8994 0.7417; 0.8359 0.2536 0.9893; 0.6721 0.1598 0.2585; 0.6766 0.9961 0.5044; 0.8344 0.2445 0.5032; 0.6693 0.1657 0.7340; 0.8383 0.4157 0.7466; 0.6747 0.5008 0.0000; 0.8348 0.7488 0.9908; 0.8367 0.9233 0.2567; 0.6786 0.5020 0.5060; 0.8376 0.7543 0.5052; 0.6829 0.6668 0.7446; 0.8441 0.9140 0.7461", "Sn": "0.1480 0.7492 0.0043; 0.5021 0.2633 0.0118; 0.3320 0.6680 0.2357; 0.3257 0.4985 0.4973; 0.8398 0.4104 0.2508; 0.6769 0.6719 0.2520", "Sr": "0.3393 0.9926 0.0022; 0.3385 0.0049 0.4918; 0.3137 0.1553 0.7403; 0.5073 0.4082 0.7515; 0.3357 0.6906 0.7670; 0.6697 0.0034 0.9823", "N": "0.9987 0.0022 0.1845; 0.1564 0.2519 0.1896; 0.9960 0.1652 0.4330; 0.1457 0.4233 0.4320; 0.0005 0.0077 0.6854; 0.1245 0.2679 0.6740; 0.9977 0.1663 0.9357; 0.1614 0.4201 0.9402; 0.0050 0.5058 0.1843; 0.1516 0.7573 0.1995; 0.9909 0.6611 0.4381; 0.1341 0.9048 0.4338; 0.9939 0.5031 0.6899; 0.1305 0.7550 0.6762; 0.9901 0.6549 0.9332; 0.1414 0.9079 0.9283; 0.3341 0.0032 0.2349; 0.5077 0.2489 0.2070; 0.3257 0.2145 0.4320; 0.5141 0.4242 0.4411; 0.3337 0.9494 0.7102; 0.5152 0.2225 0.6610; 0.3274 0.1968 0.9584; 0.4992 0.4374 0.9772; 0.3300 0.4856 0.2052; 0.5089 0.7586 0.1884; 0.3333 0.6758 0.4367; 0.5371 0.8997 0.4363; 0.3051 0.4954 0.6821; 0.5384 0.7456 0.6718; 0.3298 0.6596 0.0079; 0.5065 0.8721 0.9163; 0.6722 0.0009 0.2076; 0.8331 0.2425 0.1807; 0.6738 0.1643 0.4382; 0.8356 0.4113 0.4439; 0.6786 0.9969 0.6931; 0.8304 0.2519 0.6859; 0.6676 0.2061 0.9165; 0.8370 0.4178 0.9398; 0.6676 0.4981 0.1902; 0.8443 0.7564 0.1831; 0.6799 0.6618 0.4414; 0.8373 0.9155 0.4415; 0.6998 0.5120 0.6810; 0.8376 0.7535 0.6870; 0.6768 0.6580 0.9403; 0.8591 0.8997 0.9259"}}, "run_times": ["one phase's search with PET-MAD, and its r²SCAN+rVV10 relaxations in our DFT code, 6 runs (96 atoms): 123 to 877 s each on 8 vCPUs (AMD EPYC 9755, Intel Xeon).", "one route's r²SCAN+rVV10 relaxations and elastic bands in our DFT code, with starts and steps from PET-MAD (96 atoms): 712 s on 8 vCPUs (AMD EPYC 9755).", "r²SCAN+rVV10 single points in our DFT code, with a search for lower electronic states and Bader charges (96 atoms): 1,203 s on 8 vCPUs (AMD EPYC 9755).", "the phases, bands and saddle relaxed again in r²SCAN, in our DFT code, with steps from PET-MAD (96 atoms): 859 s on 8 vCPUs (AMD EPYC 9755).", "r²SCAN single points in our DFT code, with a search for lower electronic states (96 atoms): 1,198 s on 8 vCPUs (AMD EPYC 9755).", "the phases, bands and saddle relaxed again in PBEsol, in our DFT code, with steps from PET-MAD (96 atoms): 529 s on 8 vCPUs (AMD EPYC 9755).", "PBEsol single points in our DFT code, with a search for lower electronic states (96 atoms): 672 s on 8 vCPUs (AMD EPYC 9755).", "the phases, bands and saddle relaxed again in LDA, in our DFT code, with steps from PET-MAD (96 atoms): 726 s on 8 vCPUs (AMD EPYC 9755).", "LDA single points in our DFT code, with a search for lower electronic states (96 atoms): 598 s on 8 vCPUs (AMD EPYC 9755).", "HSE06 single points in our DFT code, with a search for lower electronic states (96 atoms): 132 s on one H100."]}